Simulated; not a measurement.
{"formula": "Pt(SO4)2", "space_group": "C2/m", "property": "Seebeck coefficient against doping and temperature", "of": {"carriers": "holes"}, "method": {"name": "Boltzmann equation at a constant relaxation time, on HSE06's bands with spin–orbit coupling, as our own script fitted them to its levels and r²SCAN's", "program": "The DFT code and BoltzTraP2 26.3.1", "known_error": "In our only tests with gaps over 1 eV in r²SCAN, on three oxides and TiCoSb, whose gaps reach 2.2 eV, it fell short of all 14 measured coefficients, typically by a third."}, "notes": ["BoltzTraP2 interpolated the bands from 178 k-points that symmetry leaves distinct, and misses further points near the edges by about 1 meV.", "Each mass is that of one parabolic band with as many holes and the same conductivity or Seebeck coefficient.", "While one sign of carrier conducts, the coefficient depends on how the relaxation time changes with energy, and not on its length. The second set of values has scattering in proportion to the density of states, which in doped crystals missed measurements by more, nearly always falling short, and sometimes had the wrong sign.", "Doping only moves the Fermi level in the static crystal's bands, which is crude at 10²¹ per cm³. Phonon drag and polarons are left out, and whether the crystal can be so doped or so heated isn't calculated.", "The remaining notes are on the crystal's structure and ground state.", "In our tests on compounds of Rh, Ir, Pd, Pt or Au with oxygen or a halogen, the gap in r²SCAN+rVV10 was typically 30 to 50% narrower than HSE06's, which may itself be too wide."], "caution": "Some of these results are doubtful; see the notes after them.", "values": {"net_doping_per_cm3": [1e+18, 1e+19, 1e+20, 1e+21], "seebeck_coefficient_microvolt_per_K": {"300 K": [789, 591, 392, 189], "600 K": [810, 612, 413, 208], "900 K": [821, 623, 424, 221]}, "seebeck_coefficient_with_scattering_by_density_of_states_microvolt_per_K": {"300 K": [812, 614, 416, 218], "600 K": [824, 626, 427, 220], "900 K": [828, 630, 431, 226]}, "seebeck_coefficient_by_axis_microvolt_per_K": {"best conducting": {"300 K": [792, 594, 395, 191], "600 K": [810, 611, 412, 207], "900 K": [820, 621, 422, 219]}, "second": {"300 K": [744, 545, 347, 150], "600 K": [820, 622, 424, 231], "900 K": [858, 660, 461, 265]}, "third": {"300 K": [738, 539, 341, 144], "600 K": [809, 611, 413, 220], "900 K": [850, 652, 454, 258]}}, "conductivity_over_relaxation_time_1e18_per_ohm_m_s": {"300 K": [0.0041, 0.041, 0.41, 4.1], "600 K": [0.0037, 0.037, 0.37, 3.6], "900 K": [0.0032, 0.032, 0.32, 3.0]}, "conductivity_over_relaxation_time_by_axis_1e18_per_ohm_m_s": {"best conducting": {"300 K": [0.012, 0.12, 1.2, 12], "600 K": [0.011, 0.11, 1.1, 10], "900 K": [0.0091, 0.091, 0.9, 8.7]}, "second": {"300 K": [0.00043, 0.0043, 0.042, 0.36], "600 K": [0.00033, 0.0033, 0.033, 0.31], "900 K": [0.00032, 0.0032, 0.032, 0.31]}, "third": {"300 K": [0.00025, 0.0025, 0.025, 0.21], "600 K": [0.00018, 0.0018, 0.018, 0.17], "900 K": [0.00017, 0.0017, 0.016, 0.16]}}, "fermi_level_below_the_valence_band_top_eV": {"300 K": [-0.18, -0.12, -0.06, 0.01], "600 K": [-0.4, -0.28, -0.16, -0.03], "900 K": [-0.63, -0.45, -0.27, -0.08]}, "conductivity_mass_in_electron_masses": {"300 K": [6.8, 6.8, 6.8, 6.9], "600 K": [7.5, 7.5, 7.6, 7.7], "900 K": [8.9, 8.9, 8.9, 9.2]}, "seebeck_mass_in_electron_masses": {"300 K": [9.9, 9.9, 9.8, 8.7], "600 K": [5.8, 5.8, 5.7, 5.2], "900 K": [4.2, 4.2, 4.2, 3.8]}, "highest_power_factor_over_relaxation_time_1e10_W_per_m_K2_s": {"300 K": 15, "600 K": 16, "900 K": 15}, "doping_at_that_power_factor_per_cm3": {"300 K": 1e+21, "600 K": 1e+21, "900 K": 1e+21}, "seebeck_coefficient_at_that_power_factor_microvolt_per_K": {"300 K": 189, "600 K": 208, "900 K": 221}, "gap_of_these_bands_eV": 3.68}, "structure": {"cell": {"a": 9.608, "b": 6.564, "c": 4.546, "beta": 100.89}, "sites": [["Pt", "2a", 0, 0, 0], ["S", "4i", 0.1972, 0, 0.6567], ["O", "4i", 0.1746, 0, 0.3194], ["O", "4i", 0.3455, 0, 0.7639], ["O", "8j", 0.115, 0.1759, 0.765]], "relaxed_in": "r²SCAN+rVV10", "starting_structure": "a calculated one from the Alexandria database"}, "ground_state": {"method": "r²SCAN+rVV10", "program": "dft", "energy_above_hull_meV_per_atom": 0, "magnetic_order": "none"}, "notes_on_the_results": {"notes": ["The holes are so heavy that they may hop rather than move in bands, which the calculation assumes.", "The bands are r²SCAN's, corrected by a fit to HSE06's own levels at 56 k-points. Near the edges the fit misses a point that is left out of it by about 2 meV, on average.", "The bands have a gap of 3.68 eV, against a gap of 2.28 eV in r²SCAN with spin–orbit coupling.", "Within 0.3 eV of their top, the valence bands have maxima at the zone-boundary point k = (1, 0, 0) (one valley) and at the zone-boundary point k = (1, 0, −0.5) (one valley, 0.17 eV lower). Here k is in the reciprocal axes of the conventional cell. Valleys with a barrier of under 15 meV between them count as one.", "The values without an axis are for grains of all orientations side by side. In so low a symmetry the axes are the conductivity's principal ones, which are found anew at each doping and temperature. It can conduct under 5% as well along the second and along the third as it does at best, so the coefficient there is of little use.", "The highest power factor is sought among the dopings of 10¹⁷ to 10²¹ per cm³ that give the coefficient the carriers' own sign, and leave the Fermi level within 0.5 eV of the gap. At 300, 600 and 900 K it is still rising at one of those limits.", "The remaining notes are on the crystal's structure and ground state.", "Learned potentials relaxed some other structures of this formula and put them higher, and DFT didn't calculate them, so one may still be lower."]}, "run_times": {"this_property": ["r²SCAN single point, 2 runs (11 atoms): 7 s (64 k-points) and 14 s (288 k-points) on 4 vCPUs (AMD EPYC).", "r²SCAN single point with band energies (11 atoms, 64 k-points, bands at 142 k-points): 7 s on 16 vCPUs (AMD EPYC).", "r²SCAN single point with band energies, 2 runs (11 atoms, 64 k-points): 8 s (bands at 21 k-points) and 13 s (bands at 34 k-points) on 4 vCPUs (AMD EPYC).", "r²SCAN+SOC single point with band energies, 4 runs (11 atoms, 64 k-points): from 8 s (bands at 14 k-points) to 18 s (bands at 89 k-points) on 16 vCPUs (AMD EPYC), summing to 52 s.", "Gaussian-process model of a hybrid's correction to the bands, 3 runs: 1 s each on 4 vCPUs (AMD EPYC), summing to 3 s.", "HSE06+SOC single point with band energies, 2 runs (11 atoms, 36 k-points, light settings): 44 s (bands at 19 k-points) and 50 s (bands at 23 k-points) on 16 vCPUs (AMD EPYC).", "BoltzTraP2, band interpolation and Boltzmann transport (11 atoms, 7 bands, 178 irreducible k-points): 6 s on 4 vCPUs (AMD EPYC).", "BoltzTraP2, band interpolation and search for valleys (11 atoms, 7 bands, 178 irreducible k-points): 2 s on 4 vCPUs (AMD EPYC).", "Together these used 44 vCPU-minutes."]}}